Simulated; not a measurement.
{"formula": "KSb5S8", "space_group": "Pc", "property": "the gap, split-off energies, and Rashba and valley splittings of an insulator", "method": {"name": "a study of the band edges with spin–orbit coupling, starting from the crystal as relaxed in r²SCAN+rVV10", "program": "dft", "settings": {"functional": "r2SCAN"}, "run_in": "r²SCAN with spin–orbit coupling", "as_run": ["The DFT code calculated the crystal again in r²SCAN with spin–orbit coupling, self-consistently and with no atom moved."], "in_general": "The DFT code finds the band edges self-consistently with spin–orbit coupling, on the ground state's structure. A Rashba or other linear coefficient is half the slope at which the spins' branches part, from where time reversal joins them. In r²SCAN, split-off energies lie typically 5% under the measurements in Carrier and Wei (arXiv:cond-mat/0403409). One giant Rashba splitting matches Sakano's photoemission (arXiv:1205.3005). The gaps are too narrow. The DFT code gives the levels and spins. Our own scripts take their differences and slopes, and take the crystal field out of a split-off energy by Hopfield's model."}, "notes": ["The DFT code calculated the crystal again in r²SCAN with spin–orbit coupling, self-consistently and with no atom moved."], "structure": {"cell": {"a": 8.183, "b": 19.437, "c": 12.074, "beta": 131.16}, "sites": [["K", "2a", 0, 0.0507, 0], ["K", "2a", 0.0763, 0.441, 0.2703], ["Sb", "2a", 0.0549, 0.1294, 0.734], ["Sb", "2a", 0.2591, 0.2606, 0.2551], ["Sb", "2a", 0.2812, 0.2274, 0.5612], ["Sb", "2a", 0.4449, 0.3709, 0.0579], ["Sb", "2a", 0.4847, 0.0457, 0.4684], ["Sb", "2a", 0.5005, 0.4574, 0.7193], ["Sb", "2a", 0.6723, 0.1505, 0.2956], ["Sb", "2a", 0.68, 0.214, 0.0029], ["Sb", "2a", 0.8725, 0.2888, 0.8129], ["Sb", "2a", 0.9149, 0.3519, 0.5328], ["S", "2a", 0.0357, 0.1587, 0.2137], ["S", "2a", 0.0596, 0.4011, 0.8543], ["S", "2a", 0.077, 0.1105, 0.5429], ["S", "2a", 0.0961, 0.4606, 0.5517], ["S", "2a", 0.2483, 0.2781, 0.7317], ["S", "2a", 0.2973, 0.2243, 0.0818], ["S", "2a", 0.413, 0.0817, 0.9563], ["S", "2a", 0.4718, 0.4033, 0.2644], ["S", "2a", 0.513, 0.3423, 0.6034], ["S", "2a", 0.5118, 0.0355, 0.2797], ["S", "2a", 0.5509, 0.4927, 0.0547], ["S", "2a", 0.6286, 0.1972, 0.4648], ["S", "2a", 0.6517, 0.1661, 0.8058], ["S", "2a", 0.8562, 0.323, 0.0057], ["S", "2a", 0.8681, 0.0172, 0.6853], ["S", "2a", 0.914, 0.2936, 0.3518]], "relaxed_in": "r²SCAN+rVV10", "starting_structure": "a calculated one from the Materials Project"}, "values": {"band_gap_with_spin–orbit_coupling_in_r²SCAN_in_eV": 1.71, "split-off_energy_of_the_valence_edge_in_r²SCAN_in_eV": null, "spin_splitting_at_the_valence_edge_in_r²SCAN_in_meV": 4, "linear_coefficient_of_the_valence_edge's_spin_splitting_in_r²SCAN_in_eV_Å": null, "share_of_Rashba's_pattern_in_the_valence_edge's_spins_in_r²SCAN_in_%": null, "share_of_the_valence_edge's_spins_on_one_axis_in_r²SCAN_in_%": null, "overall_share_of_the_valence_edge's_spins_on_one_axis_in_r²SCAN_in_%": null, "split-off_energy_of_the_conduction_edge_in_r²SCAN_in_eV": null, "spin_splitting_at_the_conduction_edge_in_r²SCAN_in_meV": 66, "linear_coefficient_of_the_conduction_edge's_spin_splitting_in_r²SCAN_in_eV_Å": null, "share_of_Rashba's_pattern_in_the_conduction_edge's_spins_in_r²SCAN_in_%": null, "share_of_the_conduction_edge's_spins_on_one_axis_in_r²SCAN_in_%": null, "overall_share_of_the_conduction_edge's_spins_on_one_axis_in_r²SCAN_in_%": null, "valley_splitting_of_the_valence_edge_in_r²SCAN_in_meV": 0}, "notes_on_the_results": {"notes": ["Band gap with the coupling: 1.71 eV, indirect, from a point near k = (0.25, 0, 0.17) to a point near k = (0.21, 0, 0.13), against 1.79 eV without it. At the conduction edge's k-point the direct gap is only 22 meV wider. Here k is in the reciprocal axes of the conventional cell.", "Without the coupling, neither edge is a threefold level that lies clear of the other bands, so no split-off energy is given.", "Spins at the valence edge: the band's two branches lie 3.7 meV apart. The edge lies 0.199 Å⁻¹ from the zone-boundary point k = (0.5, 0, 0), where time reversal makes them meet, and 38 meV higher than the band there. That is more than the splitting, so the edge has been moved by something else, and no linear coefficient describes it. Close to that point the band's branches part by 2αk, with α of 0.11 eV Å along [0 1 0], under 0.05 roughly along [2 0 1], and next to nothing at right angles to both, which doesn't count as the edge's.", "Spins at the conduction edge: the band's two branches lie 66 meV apart. The edge lies 0.200 Å⁻¹ from the zone-boundary point k = (0, 0, 0.5), where time reversal makes them meet, and 227 meV lower than the band there. That is more than the splitting, so the edge has been moved by something else, and no linear coefficient describes it."]}, "run_times": {"this_calculation": ["r²SCAN single point, 2 runs (56 atoms): 25 s (8 k-points) and 67 s (36 k-points) on 16 vCPUs.", "r²SCAN single point with band energies, 3 runs (56 atoms, 8 k-points): from 68 s (bands at 28 k-points) to 1.9 min (bands at 44 k-points) on 16 vCPUs, summing to 4.3 min.", "r²SCAN+SOC single point with band energies (56 atoms, 8 k-points, with a search for the band edges over many further k-points): 18 min on 16 vCPUs (Intel Xeon).", "Together these used 6.3 vCPU-hours."]}}